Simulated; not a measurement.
{"formula": "Mg6Rh5Ga", "space_group": "Immm", "property": "electric field gradients and quadrupole couplings", "method": {"name": "r²SCAN", "program": "dft", "known_error": "In our tests on 74 crystals, 83 quadrupole couplings of various elements lay typically 10% from the measured ones, and within 25% four times in five, though small ones can be far off."}, "notes": ["The gradients are for atoms at rest. Vzz is the tensor's principal value of largest size. A coupling is the size of eQVzz/h, for the isotope's tabulated quadrupole moment Q (Stone, IAEA, INDC(NDS)-0833, 2021). A site's number counts its element's sites in the structure's order."], "caution": "Some of these results are doubtful; see the notes after them.", "values": {"sites": {"Mg1": {"Vzz_1e21_V_per_m2": 0.8, "asymmetry": 0.46, "isotope": "25Mg", "quadrupole_coupling_size_MHz": 3.84, "highest_NQR_line_MHz": 1.11}, "Mg2": {"Vzz_1e21_V_per_m2": 0.62, "asymmetry": 0.1, "isotope": "25Mg", "quadrupole_coupling_size_MHz": 2.99, "highest_NQR_line_MHz": 0.896}, "Rh1": {"Vzz_1e21_V_per_m2": 8.58, "asymmetry": 0.34}, "Rh2": {"Vzz_1e21_V_per_m2": 1.65, "asymmetry": 0.37}, "Rh3": {"Vzz_1e21_V_per_m2": 1.5, "asymmetry": 0.93}, "Ga": {"Vzz_1e21_V_per_m2": 5.51, "asymmetry": 0.49, "Vzz_axis": "along b", "isotope": "69Ga", "quadrupole_coupling_size_MHz": 22.8, "highest_NQR_line_MHz": 11.8}}}, "structure": {"cell": {"a": 4.349, "b": 6.411, "c": 12.954}, "sites": [["Mg", "4g", 0, 0.2257, 0], ["Mg", "8l", 0, 0.2622, 0.3269], ["Rh", "2b", 0, 0.5, 0.5], ["Rh", "4i", 0, 0, 0.1695], ["Rh", "4j", 0.5, 0, 0.3491], ["Ga", "2c", 0.5, 0.5, 0]], "relaxed_in": "r²SCAN", "starting_structure": "a calculated one from the Alexandria database"}, "ground_state": {"method": "r²SCAN", "program": "dft", "energy_above_hull_meV_per_atom": 47, "magnetic_order": "none"}, "notes_on_the_results": {"notes": ["By Löwdin's projections, Ga's p orbital along the axis of Vzz holds 0.94 electrons, and the two across it 1.04 each on average. These counts move charge from anions to cations, so they compare only between sites with like neighbours, and to about 0.03 electron. In our tests an imbalance of under 0.2 electron followed the gradient poorly.", "At Mg1, Mg2, Rh1, Rh2 and Rh3, a coarser mesh of k-points may change the gradient by up to a quarter, or by 0.04 × 10²¹ V/m² where it is small.", "Where the asymmetry is near 1, Vzz's sign and axis say little."]}, "run_times": {"this_property": ["r²SCAN single point with electric field gradients (12 atoms, 1,080 k-points): 19 s on 16 vCPUs (AMD EPYC).", "r²SCAN single point with electric field gradients (12 atoms, 480 k-points): 25 s on 4 vCPUs (AMD EPYC).", "r²SCAN single point (12 atoms, 480 k-points): 39 s on 4 vCPUs (AMD EPYC).", "Together these used 9.3 vCPU-minutes."]}}